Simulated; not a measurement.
{"formula": "Ba2PdIr3O12", "space_group": "R-3m", "property": "band gap", "method": {"name": "HSE06, without phonons or spin–orbit coupling", "program": "dft", "known_error": "In our tests HSE06 and r²SCAN disagreed on which magnets are half-metals, as on Co₂MnSi and Co₂FeSi, and we have no test of one spin's gap against measurement."}, "notes": ["HSE06 exaggerates a metal's splitting of the spins, and can make a half-metal of one that really has no such gap, or no moments.", "The calculation keeps the crystal's symmetry, so it could miss a gap that needs orbitals or charges to order, or atoms to pair.", "Spin–orbit coupling, which is left out, can open a gap in a partly filled 4d or 5d shell.", "An atomic sphere holds only a third to three quarters of a 4d or 5d ion's spin.", "The remaining notes are on the crystal's structure and ground state.", "Without a U, r²SCAN can turn an insulating oxide or halide with moments into a metal.", "The magnetic orders were compared without spin–orbit coupling, which is strong on Ir, and can change which is lowest.", "r²SCAN can give a metal moments that are too large, or that the real one lacks, and can choose the wrong order."], "caution": "Some of these results are doubtful; see the notes after them.", "structure": {"cell": {"a": 7.114, "c": 16.777}, "sites": [["Ba", "6c", 0, 0, 0.3827], ["Pd", "3a", 0, 0, 0], ["Ir", "9d", 0.5, 0, 0.5], ["O", "18h", 0.1398, 0.8602, 0.1832], ["O", "18h", 0.1451, 0.8549, 0.9452]], "relaxed_in": "r²SCAN", "starting_structure": "a calculated one from the Alexandria database"}, "values": {"band_gap_eV": 0.0, "gap_of_one_spin_eV": 0.49, "sizes_of_the_largest_moments_within_atomic_spheres_μB": {"Ir": 0.75, "O": 0.16}}, "ground_state": {"method": "r²SCAN", "program": "dft", "energy_above_hull_meV_per_atom": 35, "band_gap_eV": 0.0, "band_gap_with_spin_orbit_eV": 0.0, "magnetic_order": "ferrimagnetic"}, "notes_on_the_results": {"notes": ["It is a half-metal in HSE06: the spin of the negative moments has a gap of 0.49 eV, with the Fermi level about 0.3 eV above the gap's lower edge.", "In r²SCAN it isn't a half-metal.", "HSE06's run for the gap ends with other moments than the ground state's: the net moment per formula unit goes from 0.02 to 1.00 μB.", "The remaining notes are on the crystal's structure and ground state.", "In its magnetic order, a distortion strains the crystal by up to 0.3% and shifts atoms by up to 0.07 Å, which is averaged out in the structure that is given.", "Spin–orbit coupling takes the ground state's density of states at the Fermi level from 0.29 to 0.37 per eV per atom.", "Spin–orbit coupling takes the ground state's largest spin moment from 0.40 to 0.21 μB."]}, "run_times": {"this_property": ["HSE06 single point with band energies, 2 runs (18 atoms, 4×4×4 k-mesh, bands at 8 k-points, spin-polarised): 2.3 min each on 16 vCPUs (AMD EPYC).", "PBEsol+U single point, 6 runs (18 atoms, 12 k-points, spin-polarised): 7 to 13 s each on 4 vCPUs (AMD EPYC), summing to 59 s.", "PBEsol+U search for the lowest filling of the orbitals (18 atoms, 12 k-points, spin-polarised, light settings): 79 s on 4 vCPUs (AMD EPYC).", "Together these used 83 vCPU-minutes."]}}